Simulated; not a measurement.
{"formula": "Tl2MnUSe4", "space_group": "P2/m", "property": "band gap", "method": {"name": "HSE06, without phonons or spin–orbit coupling", "program": "dft", "known_error": "We have no test on such magnets, and in our tests on four magnetic dioxides of actinides HSE06 missed the measured gap by 0.3 eV on average."}, "notes": ["Whether the gap is direct is judged in the zone of the magnetic cell, which is twice as large as the crystal's primitive cell and folds its bands.", "Spin–orbit coupling, which is left out, may narrow this gap.", "In our tests on 202 insulators with thallium, it took 0.15 eV off the gap in the median, and up to 1.0.", "HSE06 can hold up moments and open a false gap in a compound that is really a metal, as many with one d electron or a mixed valence are.", "HSE06 with spin–orbit coupling isn't set up here for magnets.", "The remaining notes are on the crystal's structure and ground state.", "A partly filled 5f shell has several states in r²SCAN, and a calculation can end in one that is up to 0.1 eV per atom above the lowest, with another gap and another ranking of the magnetic orders.", "The ground state's moments on uranium are the spins alone, without the orbital moments that spin–orbit coupling brings. The real moments on uranium, and their order, may be quite different, or they may vanish.", "r²SCAN puts the filled 5f levels of uranium too high and the empty ones too low, which can close a gap.", "Without a U, r²SCAN+rVV10 can turn an insulating sulfide or selenide with moments into a metal, as r²SCAN did GaV₄S₈ in our tests, though most such metals had no gap in HSE06 either.", "r²SCAN+rVV10 can give a metal moments that are too large, or that the real one lacks, and can choose the wrong order."], "caution": "The crystal's structure or ground state is in some doubt; see the notes after the results.", "values": {"band_gap_eV": 1.11, "gap_type": "direct", "least_direct_gap_eV": 1.11, "band_gap_with_spin_orbit_eV": null}, "structure": {"cell": {"a": 6.816, "b": 4.092, "c": 7.832, "beta": 90.54}, "sites": [["Tl", "1a", 0, 0, 0], ["Tl", "1e", 0.5, 0.5, 0], ["Mn", "1c", 0, 0, 0.5], ["U", "1h", 0.5, 0.5, 0.5], ["Se", "2m", 0.3307, 0, 0.7026], ["Se", "2n", 0.1526, 0.5, 0.3055]], "relaxed_in": "r²SCAN+rVV10", "starting_structure": "a calculated one from the Alexandria database"}, "ground_state": {"method": "r²SCAN+rVV10", "program": "dft", "energy_above_hull_meV_per_atom": 53, "band_gap_eV": 0.0, "band_gap_with_spin_orbit_eV": 0.0, "magnetic_order": "antiferromagnetic", "kind_of_order_is_decided_in_this_method": false}, "notes_on_the_results": {"notes": ["The structure was relaxed as a metal's, since r²SCAN+rVV10 leaves it no gap.", "The remaining notes are on the crystal's structure and ground state.", "The magnetic order is undecided, since the lowest states are too close to rank with confidence."]}, "run_times": {"this_property": ["HSE06 single point with band energies, 2 runs (16 atoms, 32 k-points, bands at 6 k-points, spin-polarised): 18 to 65 min each on 32 vCPUs (Intel Xeon).", "PBEsol+U single point, 3 runs (16 atoms, 8 k-points, spin-polarised): 35 s to 6.6 min each on 4 vCPUs (Intel Xeon), summing to 8.6 min.", "PBEsol+U search for the lowest filling of the orbitals (16 atoms, 8 k-points, spin-polarised, light settings): 16 min on 4 vCPUs (Intel Xeon).", "Together these used 46 vCPU-hours."]}}